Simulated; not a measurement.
{"title": "C₂H₅* → H* + C₂H₄(g), at two bonded surface atoms (In–C₂H₅ and bare P) on InP(110)", "sort": "β-hydride elimination", "process": "epitaxy on InP from the vapour, or its doping, pretreatment or contamination", "equation": "C₂H₅* → H* + C₂H₄(g)", "surface": "InP(110): unreconstructed, and the face of cleavage rather than the usual one of growth. It is clean but for the reacting site. The site is two bonded surface atoms (In and P), of which the first bears C₂H₅ and the second nothing. In the equation, * marks a group on the surface.", "series": [{"series": "β-hydride elimination, as the face changes (reaction: C₂H₅* → H* + C₂H₄(g); crystal: InP; cover of the other sites: none; other atom's group: nothing)", "what_changes": "the face", "here": "(110), at two bonded surface atoms (In–C₂H₅ and bare P)"}, {"series": "β-hydride elimination, as the crystal changes (reaction: C₂H₅* → H* + C₂H₄(g); face: (110); cover of the other sites: none; site: two bonded surface atoms; other atom's group: nothing)", "what_changes": "the crystal", "here": "InP, at two bonded surface atoms (In–C₂H₅ and bare P)"}, {"series": "β-hydride elimination, as the reaction changes (crystal: InP; face: (110); cover of the other sites: none; site: two bonded surface atoms; other atom's group: nothing)", "what_changes": "the reaction", "here": "C₂H₅* → H* + C₂H₄(g), at two bonded surface atoms (In–C₂H₅ and bare P)"}], "method": {"slab": "The slab has 5 atomic layers, and was built at the bulk's r²SCAN+rVV10 lattice constants. Its lowest layer is held, as is the underside's ending of H. The top's reconstruction and cover were chosen, and weren't tested against others. For this record DFT relaxed all but the 24 held atoms of the slab's 79 (In₃₀P₃₀C₂H₁₇), in a periodic cell of 12.49 by 11.77 Å at 90° (1.47 nm²) that is 27.5 Å high.", "dft": "Plane-wave PAW DFT in our DFT code, with a cutoff of 510 eV (around which the plane waves fade out), a 2×2 mesh of k-points shifted from Γ by 0.5 and 0.5 of a step, Gaussian smearing of 0.02 eV and a dipole correction. Each gas is one molecule in a box, at the same cutoff. Structures were converged on r²SCAN+rVV10's own forces, to 0.03 eV/Å unless a doubt says otherwise, by our optimiser, in which a learned potential only chooses the next point. Each energy is then a single point with a search for lower electronic states, magnetic ones included. The values in HSE06-D3(BJ), rev-vdW-DF2 and RPBE are such single points on r²SCAN+rVV10's structures, and not those methods' own minima or saddles. RPBE has no dispersion term, so can put a state that dispersion binds, as it does a large adsorbed molecule, far too high.", "search": "Paths were searched with the potential PET-MAD (PET-MAD-S 1.6, learned from r²SCAN without spin), with D3(BJ) added. From 4 choices of reacting atoms it relaxed 99 poses with the bonds half made, tried to climb from 13 of them to saddles, and drove the bonds from 10 other starts, and found 13 paths, repeats included. The choices were of these sorts: the group's β H atom goes to the In atom that bore the alkyl; the group's β H atom goes to a surface P atom that is bonded to its site; the group's β H atom goes to a surface In atom that is two bonds from its site. 2 of the lowest paths were then tried in DFT. The record gives one that runs downhill from the gas if there is one, and otherwise the lowest, preferring those without side reactions. Each saddle has a negative curvature in DFT, and was followed down on both sides. A lower path, or another reaction altogether, may exist.", "zero_point_terms": "They are harmonic, from the vibrations of 13 atoms at and around the reacting bonds, with all the others held. Each is for r²SCAN+rVV10's own states, and needn't suit a method whose value is between others.", "warnings": "The optimiser's points go through the program's interface for dynamics, which can warn of a trajectory's energy whenever the search jumps to an unrelated structure. A real change of electronic state at a given structure shows against its single point, and is then listed as a doubt."}, "known_errors": ["Too few measurements were found to check this sort of step. Against 2 barriers to ethylene's leaving from ethyl groups on Si(001), with and without Ge, with zero-point terms added and the lowest of our mechanisms for each, r²SCAN+rVV10 was off by 0.06 eV on average (3% of their mean size), and too high in 1. On the same structures the error was 0.17 eV (9%) in HSE06-D3(BJ), 0.16 eV (8%) in rev-vdW-DF2, 0.59 eV (31%) in RPBE. Both references rest on desorption peaks with an assumed prefactor, and are uncertain by about 15%.", "In 94 random steps of this kind, a second search with two to four times the tries found a path more than 0.1 eV lower, or one with no barrier, in 6, where barriers averaged 1.0 eV. Six slower ones hadn't ended, and neither search can find a mechanism that wasn't among its routes.", "On our structures, mostly of non-metals, VASP's single points repeated 133 of r²SCAN+rVV10's barriers to 0.008 eV on average (1% of their mean size), and 159 reaction energies to 0.012 eV (1%). A finer k-mesh moved such values by under 0.01 eV on average (under 1%), and by 0.17 eV at most.", "Energies are electronic ones, extrapolated to no smearing, with no zero-point, thermal or entropy terms and no spin–orbit coupling. They hold for this slab and coverage, and the slab's size wasn't varied for this case."], "doubts": ["Some of these results are doubtful; see the notes after them."], "reacting_bonds": {"site_and_mechanism": "the group's β H atom goes to a surface P atom that is bonded to its site", "bonds_to_form": ["H76–P4"], "bonds_to_break": ["C74–H76"], "bonds_free_to_break_or_stay": ["In8–C74", "In8–C73"]}, "outcome": "One saddle was found on the path.", "values": [{"quantity": "barrier", "definition": "The energy of the saddle less that of the surface before the step.", "eV": {"r²SCAN+rVV10": 1.03, "HSE06-D3(BJ)": 1.09, "rev-vdW-DF2": 1.04, "RPBE": 1.11}, "agreement": "The slab's 3 methods with dispersion span 0.06 eV, or 6% of r²SCAN+rVV10's value.", "zero_point_term_to_add_eV": {"r²SCAN+rVV10": -0.18}}, {"quantity": "reverse barrier", "definition": "The energy of the saddle less that of the path's end.", "eV": {"r²SCAN+rVV10": 0.54, "HSE06-D3(BJ)": 0.55, "rev-vdW-DF2": 0.53, "RPBE": 0.6}, "agreement": "The slab's 3 methods with dispersion span 0.02 eV, or 4% of r²SCAN+rVV10's value.", "zero_point_term_to_add_eV": {"r²SCAN+rVV10": -0.03}}, {"quantity": "reaction energy", "definition": "The energy of the products apart less that of the surface before the step. It's negative where the step releases energy. The surface after was relaxed from this path's end, and may not be in its lowest form.", "eV": {"r²SCAN+rVV10": 0.74, "HSE06-D3(BJ)": 0.8, "rev-vdW-DF2": 0.58, "RPBE": 0.24}, "agreement": "The slab's 3 methods with dispersion agree on the sign, and span 0.22 eV, or 30% of r²SCAN+rVV10's value. RPBE, without dispersion, has the same sign as r²SCAN+rVV10.", "zero_point_term_to_add_eV": {"r²SCAN+rVV10": -0.15}}, {"quantity": "reaction energy before anything leaves", "definition": "The energy of the path's end less that of the surface before the step.", "eV": {"r²SCAN+rVV10": 0.49, "HSE06-D3(BJ)": 0.54, "rev-vdW-DF2": 0.51, "RPBE": 0.51}, "agreement": "The slab's 3 methods with dispersion agree on the sign, and span 0.05 eV, or 10% of r²SCAN+rVV10's value. RPBE, without dispersion, has the same sign as r²SCAN+rVV10.", "zero_point_term_to_add_eV": {"r²SCAN+rVV10": -0.15}}, {"quantity": "desorption energy of what leaves", "definition": "The energy of the products apart less that of the path's end. It includes the surface's relaxation afterwards, and no barrier to it was searched for.", "eV": {"r²SCAN+rVV10": 0.25, "HSE06-D3(BJ)": 0.26, "rev-vdW-DF2": 0.06, "RPBE": -0.27}, "agreement": "The slab's 3 methods with dispersion agree on the sign, and span 0.20 eV, or 80% of r²SCAN+rVV10's value. RPBE, without dispersion, has the opposite sign to r²SCAN+rVV10.", "zero_point_term_to_add_eV": {"r²SCAN+rVV10": 0.0}}], "rate_constants": {"about": "log₁₀ of rates in s⁻¹ over one saddle at one site, by harmonic transition-state theory. Each takes its method's energies, and r²SCAN+rVV10's quantum vibrations of the atoms that the zero-point terms cover, with those under 50 cm⁻¹ raised to that. The spread is that of the methods with dispersion. It isn't the whole error, since tunnelling, other paths, anharmonic motion and the other atoms' entropy are left out. None is given where a barrier is too low for the theory, or from a molecule that the method binds by under 3kT. They haven't been checked against measurements, and aren't rates of growth or etching.", "tables": [{"of": "From the surface before the step over the saddle.", "rates": [{"celsius": 400, "log10_per_second": {"r²SCAN+rVV10": 5.9, "HSE06-D3(BJ)": 5.5, "rev-vdW-DF2": 5.9, "RPBE": 5.3}, "spread_in_decades": 0.4}, {"celsius": 550, "log10_per_second": {"r²SCAN+rVV10": 7.2, "HSE06-D3(BJ)": 6.8, "rev-vdW-DF2": 7.1, "RPBE": 6.7}, "spread_in_decades": 0.4}, {"celsius": 700, "log10_per_second": {"r²SCAN+rVV10": 8.0, "HSE06-D3(BJ)": 7.8, "rev-vdW-DF2": 8.0, "RPBE": 7.6}, "spread_in_decades": 0.2}]}, {"of": "Backwards from the path's end over the saddle. The molecule can desorb instead, so this doesn't rank gases by how readily they react.", "rates": [{"celsius": 400, "log10_per_second": {"r²SCAN+rVV10": 8.3, "HSE06-D3(BJ)": 8.2, "rev-vdW-DF2": null, "RPBE": null}}, {"celsius": 550, "log10_per_second": {"r²SCAN+rVV10": 9.0, "HSE06-D3(BJ)": 8.9, "rev-vdW-DF2": null, "RPBE": null}}, {"celsius": 700, "log10_per_second": {"r²SCAN+rVV10": null, "HSE06-D3(BJ)": 9.4, "rev-vdW-DF2": null, "RPBE": null}}]}]}, "states": {"about": "All of these are r²SCAN+rVV10's, unless a key names another method. An atom's number is its place in the cell, and a bonded neighbour is any atom within about 1.3 times the sum of the covalent radii, which at a saddle can be a mere contact. Energies count from the surface before the step, with any arriving gas far away. An imaginary wavenumber is from DFT's curvature along a direction that the optimiser's model gave, so its size is a lower limit. Stiff vibrations are the harmonic ones above 1300 cm⁻¹, of the atoms around the reacting bonds alone. Atoms' moments are Hirshfeld's. A slab's gap and edges are those of the whole thin slab at its k-points, surface states and underside included, so they aren't the material's own. Those points omit Γ, so they can overstate even the slab's gap, and serve only to compare states. Where a molecule has no bound empty level, its LUMO is a state of its box. The dipole is the whole cell's, and is positive where its positive end is on top.", "in_order": [{"state": "the surface before the step", "is": "a minimum", "energy_eV": 0.0, "lengths_Å": {"H76–P4": 3.31, "C74–H76": 1.09, "In8–C74": 3.1, "In8–C73": 2.18}, "bonded_neighbours_Å": {"P4": "In7 2.51, In16 2.55, In8 2.68", "In8": "C73 2.18, P5 2.54, P20 2.60, P4 2.68", "C73": "H79 1.09, H78 1.09, C74 1.52, In8 2.18", "C74": "H77 1.09, H76 1.09, H75 1.09, C73 1.52", "H76": "C74 1.09"}, "bader_charges_e": {"P4": -0.7, "In8": 1.02, "C73": -0.31, "C74": 0.06, "H76": -0.03}, "moments_muB": {"cell": 1.0, "P4": 0.71}, "gap_eV": {"r²SCAN+rVV10": 0.78, "HSE06-D3(BJ)": 1.24}, "band_edges_from_the_vacuum_eV": {"r²SCAN+rVV10": {"highest_filled": -5.5, "lowest_empty": -4.71}, "HSE06-D3(BJ)": {"highest_filled": -5.72, "lowest_empty": -4.48}}, "dipole_e_Å": 0.05}, {"state": "the path's start", "is": "a minimum", "energy_eV": 0.0, "lengths_Å": {"H76–P4": 3.31, "C74–H76": 1.09, "In8–C74": 3.1, "In8–C73": 2.18}, "bonded_neighbours_Å": {"P4": "In7 2.51, In16 2.55, In8 2.68", "In8": "C73 2.18, P5 2.54, P20 2.60, P4 2.68", "C73": "H79 1.09, H78 1.09, C74 1.52, In8 2.18", "C74": "H77 1.09, H76 1.09, H75 1.09, C73 1.52", "H76": "C74 1.09"}, "bader_charges_e": {"P4": -0.7, "In8": 1.02, "C73": -0.31, "C74": 0.06, "H76": -0.03}, "moments_muB": {"cell": 1.0, "P4": 0.71}, "gap_eV": {"r²SCAN+rVV10": 0.78, "HSE06-D3(BJ)": 1.24}, "dipole_e_Å": 0.05}, {"state": "the saddle", "is": "a saddle", "energy_eV": 1.03, "lengths_Å": {"H76–P4": 1.55, "C74–H76": 1.67, "In8–C74": 3.06, "In8–C73": 2.3}, "angles_deg": {"C74–H76–P4": 141}, "imaginary_wavenumber_per_cm": 795, "stiff_vibrations_per_cm": [1439, 1469, 1499, 3065, 3104, 3140, 3199], "bonded_neighbours_Å": {"P4": "H76 1.55, In7 2.51, In16 2.55, In8 2.59", "In8": "C73 2.30, P20 2.54, P5 2.56, P4 2.59", "C73": "H79 1.09, H78 1.09, C74 1.44, In8 2.30", "C74": "H77 1.08, H75 1.08, C73 1.44", "H76": "P4 1.55"}, "bader_charges_e": {"P4": -0.61, "In8": 0.99, "C73": -0.25, "C74": -0.09, "H76": -0.08}, "moments_muB": {"cell": 1.0, "C74": 0.35, "P4": 0.21}, "gap_eV": {"r²SCAN+rVV10": 0.97, "HSE06-D3(BJ)": 1.39}, "dipole_e_Å": 0.18}, {"state": "the path's end", "is": "a minimum", "energy_eV": 0.49, "lengths_Å": {"H76–P4": 1.42, "C74–H76": 3.56, "In8–C74": 3.02, "In8–C73": 2.3}, "stiff_vibrations_per_cm": [1447, 1496, 2390, 3063, 3134, 3138, 3229], "bonded_neighbours_Å": {"P4": "H76 1.42, In7 2.53, In16 2.57, In8 2.69", "In8": "C73 2.30, P5 2.56, P20 2.60, P4 2.69", "C73": "H78 1.09, H79 1.09, C74 1.42, In8 2.30", "C74": "H77 1.08, H75 1.08, C73 1.42", "H76": "P4 1.42"}, "bader_charges_e": {"P4": -0.15, "In8": 0.96, "C73": -0.24, "C74": -0.08, "H76": -0.49}, "moments_muB": {"cell": 1.0, "C74": 0.52, "In8": 0.15}, "gap_eV": {"r²SCAN+rVV10": 0.59, "HSE06-D3(BJ)": 0.95}, "dipole_e_Å": 0.08}, {"state": "the surface after the step", "is": "a minimum", "lengths_Å": {"H76–P4": 1.42}, "stiff_vibrations_per_cm": [2389], "bonded_neighbours_Å": {"P4": "H76 1.42, In7 2.53, In16 2.58, In8 2.69", "In8": "P5 2.58, P20 2.60, P4 2.69", "H76": "P4 1.42"}, "bader_charges_e": {"P4": -0.15, "In8": 0.67, "H76": -0.49}, "moments_muB": {"cell": 1.0, "In8": 0.52, "P5": 0.12}, "gap_eV": {"r²SCAN+rVV10": 0.92, "HSE06-D3(BJ)": 1.18}, "band_edges_from_the_vacuum_eV": {"r²SCAN+rVV10": {"highest_filled": -4.62, "lowest_empty": -3.7}, "HSE06-D3(BJ)": {"highest_filled": -4.69, "lowest_empty": -3.51}}, "dipole_e_Å": 0.07}, {"state": "the leaving gas", "is": "a molecule of C₂H₄", "stiff_vibrations_per_cm": [1386, 1472, 1683, 3121, 3139, 3196, 3225], "bonded_neighbours_Å": {"C73": "H79 1.08, H78 1.08, C74 1.32", "C74": "H77 1.08, H75 1.08, C73 1.32"}, "bader_charges_e": {"C73": -0.03, "C74": -0.03}, "homo_lumo_gap_eV": {"r²SCAN+rVV10": 6.24, "HSE06-D3(BJ)": 7.1}}]}, "structures": {"about": "Positions in Å of the reacting groups and the atoms that hold them, with the vacuum along +z. The slab is periodic in its plane, so two bonded atoms may be printed a cell apart. The minima and saddles are r²SCAN+rVV10's.", "the path's start": "P4 2.18 4.52 15.56; P5 6.27 4.12 16.01; In7 -0.14 5.45 15.29; In8 4.45 5.88 15.94; In16 2.11 2.85 13.64; P20 4.17 7.20 13.72; C73 4.15 7.05 17.76; C74 3.46 6.26 18.85; H75 3.33 6.86 19.76; H76 2.47 5.92 18.54; H77 4.03 5.37 19.13; H78 5.14 7.39 18.07; H79 3.58 7.94 17.48", "the saddle": "P4 2.10 4.42 15.61; P5 6.23 4.15 15.99; In7 -0.15 5.48 15.27; In8 4.29 5.80 15.74; In16 2.09 2.76 13.68; P20 4.19 7.29 13.68; C73 3.74 6.31 17.92; C74 2.91 5.25 18.41; H75 1.88 5.45 18.70; H76 2.33 4.35 17.13; H77 3.37 4.40 18.91; H78 4.75 6.34 18.33; H79 3.28 7.30 17.88", "the path's end": "P4 2.14 4.46 15.62; P5 6.26 4.10 16.03; In7 -0.16 5.46 15.29; In8 4.41 5.86 15.92; In16 2.10 2.83 13.62; P20 4.17 7.21 13.71; C73 4.05 6.94 17.93; C74 3.47 5.97 18.79; H75 2.40 5.81 18.80; H76 1.92 3.55 16.69; H77 4.09 5.28 19.35; H78 5.06 7.27 18.16; H79 3.41 7.77 17.62"}, "notes_on_the_results": {"doubts": ["The search met a form of the surface 0.18 eV below the one that it began from, and energies count from the lower. A state that doesn't share that form may be too high by about as much."]}, "run_times": ["relaxations with the learned potential PET-MAD and D3(BJ) (79 atoms): 46 s on 8 vCPUs (Intel Xeon).", "search for the step's paths with the learned potential PET-MAD and D3(BJ) (79 atoms): 1,595 s on 16 vCPUs (AMD EPYC).", "r²SCAN+rVV10 relaxation in our DFT code, with the learned potential PET-MAD choosing the steps, 2 runs (73 to 79 atoms): 444 to 602 s each on 16 vCPUs (Intel Xeon, Intel Xeon 6975P-C).", "r²SCAN+rVV10 single point in our DFT code, with a search for lower electronic states, 5 runs (73 to 79 atoms): 143 to 535 s each on 16 vCPUs (AMD EPYC, Intel Xeon).", "r²SCAN+rVV10 search for saddles and their ends in our DFT code, with the learned potential PET-MAD choosing the steps (79 atoms): 4,469 s on 16 vCPUs (Intel Xeon).", "r²SCAN+rVV10 relaxation of a molecule in our DFT code, with the learned potential PET-MAD choosing the steps (6 atoms): 18 s on 8 vCPUs (AMD EPYC).", "r²SCAN+rVV10 single point of a molecule in our DFT code, with a search for lower electronic states (6 atoms): 21 s on 8 vCPUs (AMD EPYC).", "rev-vdW-DF2 single point of a molecule in our DFT code, with a search for lower electronic states (6 atoms): 13 s on 8 vCPUs (AMD EPYC).", "RPBE single point of a molecule in our DFT code, with a search for lower electronic states (6 atoms): 7 s on 8 vCPUs (AMD EPYC).", "HSE06-D3(BJ) single point of a molecule in our DFT code, with a search for lower electronic states (6 atoms): 11 s on 8 vCPUs (AMD EPYC).", "rev-vdW-DF2 single point in our DFT code, with a search for lower electronic states (79 atoms): 109 s on 16 vCPUs (AMD EPYC).", "RPBE single point in our DFT code, with a search for lower electronic states (79 atoms): 376 s on 16 vCPUs (Intel Xeon).", "HSE06-D3(BJ) single point in our DFT code, with a search for lower electronic states (79 atoms): 1,234 s on 32 vCPUs (AMD EPYC 9755).", "rev-vdW-DF2 single points on 4 structures in our DFT code, with a search for lower electronic states (79 atoms): 564 s on 16 vCPUs (AMD EPYC).", "RPBE single points on 4 structures in our DFT code, with a search for lower electronic states (79 atoms): 566 s on 16 vCPUs (AMD EPYC).", "HSE06-D3(BJ) single points on 4 structures in our DFT code, with a search for lower electronic states (79 atoms): 1,305 s on 32 vCPUs (AMD EPYC).", "r²SCAN+rVV10 force constants by finite differences in our DFT code, 5 runs (73 to 79 atoms): 1,571 to 4,081 s each on 16 vCPUs (AMD EPYC, Intel Xeon).", "r²SCAN+rVV10 force constants by finite differences in our DFT code (6 atoms): 77 s on 8 vCPUs (AMD EPYC)."]}